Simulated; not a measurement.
{"formula": "TmPO4", "space_group": "I4_1/amd", "property": "the electronic and static permittivities, Born charges and optical vibrations at Γ", "method": {"name": "the dielectric response, starting from the crystal as relaxed in r²SCANh", "program": "our DFT code", "run_in": "r²SCANh", "as_run": ["Our DFT code calculated the response to a field and the vibrations at Γ by perturbation theory in r²SCANh, for the relaxed crystal."], "by_quantity": ["birefringence: r²SCANh, of the electrons alone, at long wavelengths; in size", "refractive index: r²SCANh, of the electrons alone, at long wavelengths"], "in_general": "Perturbation theory gives the electronic permittivity and, except in most magnets, the Born charges. Where it can't take the ground state's functional, another stands in. Harmonic vibrations give the ions' part. Against measurements, r²SCAN's electronic permittivity was typically 5% off (HSE06's 2%), at worst 31% high or 66% low, and the top frequency 3%. Across 120 crystals, r²SCAN's static permittivity was typically 4% off below 20, and 21% above. Our DFT code gives the electrons' response and force constants. A repeat uses VASP. Our own scripts take slopes where runs give only forces or Berry phases, impose symmetry and sum rules, find the modes, and apply Gonze and Lee's formulas.", "caveats": ["Our PAW files hold the 4f electrons of Tm in the core, as those of a trivalent ion, so its 4f moments and levels are left out unless a method treats that shell by name."]}, "notes": ["Our DFT code calculated the response to a field and the vibrations at Γ by perturbation theory in r²SCANh, for the relaxed crystal."], "values": {"electronic_permittivity": 3.03, "static_permittivity": 8.3, "refractive_index": 1.741, "birefringence": 0.088, "lowest_optical_vibration_at_Γ_in_cm⁻¹": 122, "highest_vibration_at_Γ_without_the_longitudinal_shift_in_cm⁻¹": 1087, "highest_vibration_at_Γ_with_the_longitudinal_shift_in_cm⁻¹": 1214}, "structure": {"origin_choice": 2, "cell": {"a": 6.787, "c": 5.937}, "sites": [["Tm", "4a", 0, 0.75, 0.125], ["P", "4b", 0, 0.25, 0.375], ["O", "16h", 0, 0.0737, 0.213]], "relaxed_in": "r²SCANh", "starting_structure": "a measured one from the Crystallography Open Database"}, "notes_on_the_results": {"notes": ["Electronic permittivity ε∞, with the ions held: 2.93 in the plane of a and b and 3.24 along c, with a mean of 3.03. Well below the gap and above the vibrations, the mean gives a refractive index of 1.741, and the birefringence is 0.088, with the higher index for a field along c.", "Born charges in e, as means over directions: Tm +3.88, P +3.72 (principal values +3.41, +3.41 and +4.34), O −1.90 (principal values −2.86, −1.78 and −1.06).", "Static permittivity, with the ions free and the cell held: 7.85 in the plane of a and b and 9.06 along c, with a mean of 8.26. Of the 5.23 that the ions add to the mean, 2.48 comes from the vibration at 206 cm⁻¹ (kinetic energy 48% O, 35% Tm and 17% P), 1.57 from that at 268 cm⁻¹ (55% O, 35% Tm and 10% P) and 0.51 from that at 1011 cm⁻¹ (59% O and 41% P). The polar vibrations' mean frequency, weighted by what each adds and taken over inverse squares, is 251 cm⁻¹.", "Optical vibrations at Γ, without the longitudinal shift, run from 122 to 1087 cm⁻¹, and number 33. The lowest one's kinetic energy is 100% O, and the highest one's 61% O and 39% P. With the field that a long polar wave brings, the highest frequency in any direction is 1214 cm⁻¹, and that vibration's kinetic energy is 53% O and 47% P."]}, "run_times": {"this_calculation": ["Our DFT code, r²SCANh DFPT Γ-point phonons with their ground state (12 atoms, 4×4×4 k-mesh): 6.7 min on 16 vCPUs (AMD EPYC).", "Our DFT code, r²SCANh single point (12 atoms, 3×3×3 k-mesh): 10 s on 16 vCPUs (Intel Xeon).", "Our DFT code, r²SCANh DFPT permittivity and Born charges with their ground state (12 atoms, 3×3×3 k-mesh): 54 s on 16 vCPUs (AMD EPYC).", "Together these used 2.1 vCPU-hours."]}}